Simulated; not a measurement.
{"formula": "Rb4FeSbCl12", "space_group": "P4/mmm", "property": "magnetic ground state among collinear orders", "method": {"name": "r²SCAN+U+rVV10 (U = 2.5 eV on Fe)", "program": "dft", "known_error": "On oxides and halides with a U in our tests, it told rightly whether a magnet has a net moment or is an antiferromagnet in 158 of 184, missed measured ordered moments by 0.3 μB on average, and gave an order to 10 of 11 that really have none. Its competing phases and elements may have used any of our builds. Put on one zero, their energies agreed within 0.13 meV per atom in nine of ten, but about one magnetic run in fifty ended in another state."}, "notes": ["The moments are spins alone, and a site's is that within a sphere whose radius is about 0.4 of its atom's shortest bond.", "A label such as Cl1 counts that element's sites, in the structure's order.", "The values with spin–orbit coupling rest on a further run, with no atom moved and the spins started along c. All the others leave it out.", "In our tests on five chlorides and bromides, the gap in r²SCAN with a U was up to 1.5 eV too narrow."], "caution": "Some of these results are doubtful; see the notes after them.", "structure": {"cell": {"a": 7.035, "c": 9.914}, "sites": [["Rb", "4i", 0, 0.5, 0.2233], ["Fe", "1a", 0, 0, 0], ["Sb", "1d", 0.5, 0.5, 0.5], ["Cl", "2g", 0, 0, 0.2434], ["Cl", "2h", 0.5, 0.5, 0.2589], ["Cl", "4j", 0.2409, 0.2409, 0], ["Cl", "4k", 0.2596, 0.2596, 0.5]], "relaxed_in": "r²SCAN+U+rVV10 (U = 2.5 eV on Fe)", "starting_structure": "a calculated one from the Materials Project"}, "values": {"magnetic_order": "antiferromagnetic", "kind_of_order_is_decided_in_this_method": true, "net_moment_μB_per_formula_unit": 0.0, "site_moments_μB": {"Fe": [4.07, -4.07], "Cl1": [0.1, -0.1], "Cl3": [0.1, -0.1]}, "with_spin_orbit": {"sizes_of_spin_moments_μB": {"Fe": 4.07}}, "without_it_on_the_same_k_points": {"sizes_of_spin_moments_μB": {"Fe": 4.07}}, "list_of_orders": [{"order": "the ground state's order (spins opposed in all of the Fe–Fe pairs at 7.03 Å and all at 9.91 Å)", "energy_meV_per_magnetic_atom": -6.2}, {"order": "spins opposed in all of the Fe–Fe pairs at 7.03 Å and none at 9.91 Å", "energy_meV_per_magnetic_atom": -6.0}, {"order": "spins opposed in half of the Fe–Fe pairs at 7.03 Å and none at 9.91 Å", "energy_meV_per_magnetic_atom": -3.1}, {"order": "spins opposed in half of the Fe–Fe pairs at 7.03 Å and all at 9.91 Å", "energy_meV_per_magnetic_atom": -3.1}, {"order": "parallel spins", "energy_meV_per_magnetic_atom": 0}]}, "ground_state": {"method": "r²SCAN+U+rVV10", "program": "dft", "energy_above_hull_meV_per_atom": 0}, "notes_on_the_results": {"notes": ["By their coarse meshes of k-points, the list's energies can be several meV off.", "Spins are opposed in all of the Fe–Fe pairs at 7.03 Å and in all at 9.91 Å. The spins form alternating (111) layers, 4.4 Å apart. With its spins parallel, the net moment is 5.00 μB per formula unit, which counts the spin outside the spheres too.", "This is the lowest state found from seven collinear starts. The list's distances and energies, per Fe, are from rougher runs with fewer k-points, on the structure relaxed from parallel spins. With the full k-points, and relaxed only where that promised a gain, this state lies 6.1 meV per Fe below parallel spins. Relaxing this order promised next to no gain, so its structure is the one to which the parallel start relaxed. The list leaves out further states, from −0.1 up."]}}